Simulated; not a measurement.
{"formula": "K2ZrS4", "space_group": "Pbca", "property": "electric field gradients and quadrupole couplings", "method": {"name": "r²SCAN+rVV10", "program": "dft", "known_error": "In our tests on 74 crystals, 83 quadrupole couplings of various elements lay typically 10% from the measured ones, and within 25% four times in five, though small ones can be far off."}, "notes": ["The gradients are for atoms at rest. Vzz is the tensor's principal value of largest size. A coupling is the size of eQVzz/h, for the isotope's tabulated quadrupole moment Q (Stone, IAEA, INDC(NDS)-0833, 2021). A site's number counts its element's sites in the structure's order.", "The remaining notes are on the crystal's structure and ground state.", "The gap in r²SCAN+rVV10 is typically 20 to 30% too narrow, by our tests."], "caution": "Some of these results are doubtful; see the notes after them.", "values": {"sites": {"K1": {"Vzz_1e21_V_per_m2": -1.33, "asymmetry": 0.38, "Vzz_axis": "at 24° to its shortest bond (to S)", "isotope": "39K", "quadrupole_coupling_size_MHz": 1.93, "highest_NQR_line_MHz": 0.99}, "K2": {"Vzz_1e21_V_per_m2": -2.03, "asymmetry": 0.6, "Vzz_axis": "at 26° to its shortest bond (to S)", "isotope": "39K", "quadrupole_coupling_size_MHz": 2.96, "highest_NQR_line_MHz": 1.57}, "Zr": {"Vzz_1e21_V_per_m2": 5.71, "asymmetry": 0.8, "isotope": "91Zr", "quadrupole_coupling_size_MHz": 24.3, "highest_NQR_line_MHz": 6.64}, "S1": {"Vzz_1e21_V_per_m2": 26.3, "asymmetry": 0.27, "isotope": "33S", "quadrupole_coupling_size_MHz": 44.1, "highest_NQR_line_MHz": 22.3}, "S2": {"Vzz_1e21_V_per_m2": 25.9, "asymmetry": 0.26, "isotope": "33S", "quadrupole_coupling_size_MHz": 43.4, "highest_NQR_line_MHz": 22.0}, "S3": {"Vzz_1e21_V_per_m2": -1.89, "asymmetry": 0.57, "isotope": "33S", "quadrupole_coupling_size_MHz": 3.17, "highest_NQR_line_MHz": 1.67}, "S4": {"Vzz_1e21_V_per_m2": 1.89, "asymmetry": 0.12, "isotope": "33S", "quadrupole_coupling_size_MHz": 3.17, "highest_NQR_line_MHz": 1.59}}}, "structure": {"cell": {"a": 6.714, "b": 22.789, "c": 9.432}, "sites": [["K", "8c", 0.0619, 0.1972, 0.0659], ["K", "8c", 0.2053, 0.5317, 0.3563], ["Zr", "8c", 0.0551, 0.1323, 0.6698], ["S", "8c", 0.0698, 0.161, 0.4052], ["S", "8c", 0.116, 0.5884, 0.0519], ["S", "8c", 0.1302, 0.5662, 0.6639], ["S", "8c", 0.2087, 0.7071, 0.769]], "relaxed_in": "r²SCAN+rVV10", "starting_structure": "a calculated one from the Materials Project"}, "ground_state": {"method": "r²SCAN+rVV10", "program": "dft", "energy_above_hull_meV_per_atom": 0, "magnetic_order": "none"}, "notes_on_the_results": {"notes": ["Where the asymmetry is near 1, Vzz's sign and axis say little."]}, "run_times": {"this_property": ["r²SCAN+rVV10 single point with electric field gradients (56 atoms, 30 k-points): 42 s on 16 vCPUs (AMD EPYC)."]}}